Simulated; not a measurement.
{"step": "cyclo[C(CH(CH3)2)CHCC(CH3)(O)CHCH]* → cyclo[C(CH(CH2)(CH3))CHCC(CH3)(O)CHCH]* + H*", "face": "Ru(10-15)", "about": "Part of a network of reactions for the thermal atomic layer deposition of Ru on itself. The slab was cut from the crystal at rev-vdW-DF2's lattice (a = 2.711, c = 4.276 Å), and is 7.2 Å thick, with its lowest 50% of atoms held. It has narrow (0001) terraces, between steps of both close-packed sorts. In rev-vdW-DF2's tests of this slab with Cl, CO and an adatom, a finer k-mesh than the energies' moved an energy of adsorption by up to 0.01 eV (0.6%), a wider cell (where the site was the same) by 0.01 eV (0.6%), and more held layers by 0.13 eV (7.0%), where the percentages are of those energies' mean size.", "method": "Plane-wave PAW DFT in our DFT code. rev-vdW-DF2 made the structures and vibrations, from starts that learned potentials proposed, and r²SCAN+rVV10, optB88-vdW and RPBE are single points on those structures. optB88-vdW is close kin to rev-vdW-DF2, so their agreement shows little, and RPBE has no dispersion, so it binds large fragments too weakly. A star marks what is adsorbed. Each fragment is alone in its cell on a clean face, where a film that grows is crowded and rough. Energies are electronic, with no zero-point energy unless they say so. The slab is Ru100, with its lowest 50 atoms held, in a cell of 1.69 nm² by 25 Å, with a dipole correction. Its k-mesh is 2×2 shifted for structures and 2×2 shifted for energies, which are extrapolated from a Gaussian smearing of 0.2 eV. Each energy had a search for lower electronic states. rev-vdW-DF2's also tested for a magnet, and the other methods have spin only where it found one. Wavenumbers are with the slab held still, so by the reduced mass the stretch of a bond to one of its atoms is too low, by up to about half where that atom is much the lighter. Reactants and products are each at their lowest found, and apart, from runs that aren't among those timed here. Atoms count as bonded within 1.22 times the sum of their covalent radii plus 0.1 Å, and hollows of different stacking aren't told apart.", "search": "The learned potential PET-MAD began 18 scans and 40 guesses with the bonds half made, and refined the lowest, which it also tried at 24 other places. Another learned potential climbed from 32 copies of the lowest tops. DFT tried 1 of the lowest paths, and a lower one may exist. Moves between sites and conformers are taken to be faster than the step. One calculator jumped between all these structures, which is the likely cause of any warning on its trajectory's energy.", "known_errors": ["Against 15 barriers of small molecules on Ru, Rh, Ir and NiAl, derived from measurements (three are those of functionals that match molecular beams, one of them RPBE), the mean absolute error was 0.41 eV (46% of the mean size) in rev-vdW-DF2, 0.50 (55%) in r²SCAN+rVV10, 0.35 (39%) in optB88-vdW and 0.16 (18%) in RPBE. On average rev-vdW-DF2 put the 7 from the gas 0.56 eV (77%) too low, the 5 splittings on the surface 0.29 eV (31%) too low and the 3 recombinations 0.28 eV (22%) too high. In rev-vdW-DF2, 29 differences between them of over 0.2 eV (0.87 on average) were 58% off, and 86% had the right sign. So rev-vdW-DF2 missed our pass mark (0.2 eV and 25%, with differences under 50% off and 85% right in sign). RPBE met it. Trends between faces are barely tested. No measured case had a halogen, a precursor or a large ligand, or was on Mo or a silicide.", "A random 162 steps were searched again on PET-MAD alone, about three times as hard and from another seed. In rev-vdW-DF2 its top was over 0.1 eV lower (about 14% of a typical barrier) in 24, and that much higher in 11. Only 10 of the lower ones were converged saddles that lead to the products, and those were at most 0.5 eV lower.", "As a test of the program alone, VASP made r²SCAN+rVV10 single points on the same structures for 1099 steps of smaller fragments without spin. Its barriers differed from our DFT code's by a mean 0.004 eV (0.6% of their mean size), and by at most 0.03."], "outcome": "The top is a saddle that was converged on DFT's forces, with a negative curvature along its mode. DFT relaxations from its two sides gave the structures before and after it. Those could stop at 0.05 eV/Å, so either may be a shelf and no true minimum.", "top_above_the_reactants_eV": {"rev-vdW-DF2": 0.34, "r²SCAN+rVV10": 0.36, "optB88-vdW": 0.42, "RPBE": 0.43, "range": "0.09 eV, 23% of their mean size (0.08 eV without RPBE)"}, "reaction_energy_eV": {"rev-vdW-DF2": -0.38, "r²SCAN+rVV10": -0.42, "optB88-vdW": -0.34, "RPBE": -0.31, "range": "0.11 eV, 30% of their mean size (0.08 eV without RPBE)", "signs": "agree"}, "rates": {"about": "By transition-state theory, at kT/h over the highest in free energy of the top and the two sides, with no tunnelling, diffusion or count of equivalent paths. Where two fragments meet, a constant is per site, and is to be multiplied by both coverages. The adsorbate's atoms vibrate harmonically on a rigid slab, with imaginary modes and those under 50 cm⁻¹ raised to that, which understates the entropy of what is loosely bound.", "°C": [200, 300, 400], "forward": {"rev-vdW-DF2_zero_point_change_to_the_top_eV": -0.15, "rev-vdW-DF2_prefactor_over_the_top_at_300_°C_per_s": "3.7e+12", "log10_rate_constant_per_s": {"rev-vdW-DF2": [10.5, 10.9, 11.2], "r²SCAN+rVV10": [10.3, 10.8, 11.1], "optB88-vdW": [9.6, 10.2, 10.6], "RPBE": [9.5, 10.1, 10.5], "range": [1.0, 0.8, 0.7], "range_without_RPBE": [0.9, 0.7, 0.6]}}, "backward": {"rev-vdW-DF2_zero_point_change_to_the_top_eV": 0.0, "rev-vdW-DF2_prefactor_over_the_top_at_300_°C_per_s": "6.3e+12", "log10_rate_constant_per_s": {"rev-vdW-DF2": [5.1, 6.5, 7.4], "r²SCAN+rVV10": [4.5, 6.0, 7.0], "optB88-vdW": [4.6, 6.1, 7.1], "RPBE": [4.9, 6.3, 7.3], "range": [0.6, 0.5, 0.4], "range_without_RPBE": [0.6, 0.5, 0.4]}}}, "in_rev-vdW-DF2": {"apart": {"cyclo[C(CH(CH3)2)CHCC(CH3)(O)CHCH]*": "H to 1 Ru; C to 1 Ru (×3); C to 2 Ru (×2); O to 2 Ru", "cyclo[C(CH(CH2)(CH3))CHCC(CH3)(O)CHCH]*": "C to 1 Ru (×5); C to 2 Ru; O to 2 Ru", "H*": "H to 2 Ru"}, "along_the_path": {"before": {"eV_against_the_top_on_the_structures_mesh": -0.35, "parting_C7–H8_Å": 1.14, "bonded": "H to 1 Ru; C to 1 Ru (×3); C to 2 Ru (×2); O to 2 Ru"}, "top": {"eV_against_the_top_on_the_structures_mesh": 0.0, "parting_C7–H8_Å": 1.5, "bonded": "C to 1 Ru (×5); H to 1 Ru; C to 2 Ru; O to 2 Ru"}, "after": {"eV_against_the_top_on_the_structures_mesh": -0.53, "parting_C7–H8_Å": 2.47, "bonded": "C to 1 Ru (×5); H to 2 Ru; C to 2 Ru; O to 2 Ru"}}, "at_the_top": {"bonds_to_the_slab_Å": {"C7–Ru(s)": [2.27], "H8–Ru(s)": [1.7], "C11–Ru(s)": [2.17], "C12–Ru(s)": [2.49], "C14–Ru(s)": [2.06, 2.13], "O20–Ru(s)": [2.05, 2.14], "C21–Ru(s)": [2.18], "C23–Ru(s)": [2.38]}, "own_bonds_Å": {"C1–C5": 1.54, "C5–C7": 1.53, "C5–C11": 1.53, "C11–C12": 1.45, "C12–C14": 1.45, "C14–C15": 1.53, "C15–C16": 1.53, "C15–O20": 1.45, "C15–C21": 1.52, "C11–C23": 1.47, "C21–C23": 1.43}, "bader_charge_e": -1.24, "bader_charges_e": {"C1": 0.02, "C5": 0.09, "C7": -0.17, "C11": -0.1, "C12": -0.12, "C14": -0.31, "C15": 0.49, "C16": 0.02, "O20": -0.97, "C21": -0.11, "C23": -0.15}, "work_function_eV": {"clean": 4.87, "with_it": 4.27}, "d_band_centre_of_the_bonded_atoms_when_clean_eV": -1.45, "largest_move_of_a_slab_atom_Å": 0.11, "wavenumbers_cm-1": "974i 69 121 148 164 178 201 224 238 249 260 269 308 318 360 370 435 470 490 523 531 563 572 584 642 669 725 751 777 811 857 858 878 914 949 956 980 1029 1031 1045 1080 1087 1132 1149 1162 1194 1218 1263 1290 1306 1337 1344 1349 1376 1390 1421 1426 1440 1442 1761 2813 2843 2846 2908 2930 2932 2945 2997 2999 3004 3008 3018", "structure_Å": "C1 0.00 0.00 3.72; H2 0.87 0.67 3.78; H3 0.19 -0.86 4.38; H4 -0.88 0.54 4.10; C5 -0.23 -0.46 2.27; H6 0.69 -0.99 1.93; C7 -1.37 -1.48 2.20; H8 -1.07 -2.68 1.35; H9 -2.37 -1.05 2.38; H10 -1.24 -2.22 3.01; C11 -0.37 0.75 1.34; C12 0.84 1.38 0.87; H13 1.75 0.77 0.94; C14 0.98 2.80 0.65; C15 -0.03 3.71 1.36; C16 0.43 4.03 2.78; H17 0.53 3.11 3.38; H18 -0.29 4.70 3.27; H19 1.42 4.53 2.75; O20 -0.17 4.97 0.67; C21 -1.40 3.07 1.35; H22 -2.18 3.67 1.85; C23 -1.53 1.64 1.43; H24 -2.44 1.25 1.94; Ru(s) -1.91 -1.97 0.05; Ru(s) -0.67 0.22 -0.74; Ru(s) 0.65 2.48 -1.43; Ru(s) 2.70 3.59 -0.17; Ru(s) -0.68 4.87 -1.41; Ru(s) 1.41 5.98 -0.16; Ru(s) -2.01 2.62 -0.69"}}, "notes": ["Whatever has over nine atoms other than H is in a wider cell than the rest. Each energy is taken against its own cell's clean slab."], "run_times": ["a search for a fragment's poses with the learned potential PET-MAD (124 atoms): 1,344 s on 16 vCPUs (AMD EPYC).", "a search for a step's saddles with the learned potential PET-MAD (124 atoms): 975 s on 16 vCPUs (AMD EPYC).", "rev-vdW-DF2 search for a saddle and its ends in our DFT code, with the learned potential PET-MAD choosing the steps (124 atoms): 1,133 s on 16 vCPUs (Intel Xeon).", "rev-vdW-DF2 relaxation of a slab in our DFT code (100 atoms): 60 s on 16 vCPUs (AMD EPYC).", "rev-vdW-DF2 single point on a slab in our DFT code, with a search for lower electronic states, 3 runs (100 to 124 atoms): 44 to 722 s each on 16 vCPUs (AMD EPYC).", "r²SCAN+rVV10 single point on a slab in our DFT code, with a search for lower electronic states, 2 runs (100 to 124 atoms): 226 to 341 s each on 16 vCPUs (AMD EPYC).", "optB88-vdW single point on a slab in our DFT code, with a search for lower electronic states, 2 runs (100 to 124 atoms): 54 to 87 s each on 16 vCPUs (AMD EPYC).", "RPBE single point on a slab in our DFT code, with a search for lower electronic states, 2 runs (100 to 124 atoms): 59 to 64 s each on 16 vCPUs (AMD EPYC, Intel Xeon).", "searches for saddles and their ends with a learned potential, and not DFT (124 atoms): 23 s on one shared H100.", "rev-vdW-DF2 force constants of an adsorbate by finite differences in our DFT code, 4 runs (124 atoms): 1,533 to 4,462 s each on 16 vCPUs (AMD EPYC, Intel Xeon)."]}